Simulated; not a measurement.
{"formula": "Mg4IrAg2", "space_group": "R-3m", "property": "optical response and colour of a metal", "method": {"name": "r²SCAN", "program": "dft", "known_error": "In our tests on 21 metals, its reflectance near 633 nm missed the measured one by 4 percentage points in the median, but by 19 to 28 in copper, TiN and AuAl₂, and in an earlier test by 38 in VN."}, "notes": ["The spectrum is that of independent particles, without local fields or spin–orbit coupling. The free electrons' damping isn't calculated, but taken as 0.1 eV. The transitions between bands are smeared by 0.1 eV, and their lifetimes, which would smooth peaks and dips, are left out.", "A reflectance is a flat surface's at normal incidence, and the colour is that of its mirror reflection in daylight. They and ε are means over polarisations. The film is free-standing and has that mean ε, and the sunlight is AM1.5G. The sphere is far smaller than the wavelength, and a value for a range is a mean over photon energy. The dip is the lowest clear local minimum from 390 to 750 nm, and its place is only rough.", "r²SCAN puts the filled d bands of Ag too high, so any transitions from them begin too low, in a true metal by some tenths of an eV.", "The lowest plasmon is taken as the first energy at which ε₁ rises through zero with an ε₂ under 2, or under 5 if that zero is sharp. The strongest peak of energy loss can lie far higher. Over 8 eV ε₁ often grazes zero, so the plasmon can be many eV wide, and another zero could have counted. Its energy hasn't been tested against measurement."], "values": {"unscreened_plasma_energy_of_free_electrons_eV": 5.34, "least_unscreened_plasma_energy_over_polarisations_eV": 4.58, "polarisation_of_plasmon_and_onset": "across c", "lowest_plasmon_eV": 10.77, "interband_onset_eV": null, "reflectance_percent": {"450 nm": 65, "550 nm": 66, "633 nm": 60, "650 nm": 58}, "permittivity_at_633_nm": {"ε1": -3.5, "ε2": 23}, "dip_in_reflectance": {"wavelength_nm": 720, "reflectance_percent": 56}, "interband_ε2": {"0.5 eV": 60, "0.75 eV": 42, "1 eV": 19, "1.25 eV": 15, "1.5 eV": 20, "2 eV": 23, "3 eV": 7.4, "5 eV": 3.1}, "plasmonic_quality_−ε1/ε2_at_633_nm": 0.16, "colour_CIELAB": {"L*": 85, "a*": -4, "b*": 0, "C*": 4}, "sunlight_absorbed_by_an_opaque_piece_percent": 34, "daylight_through_a_10_nm_film_percent": 21, "width_of_hyperbolic_range_eV": 0.0, "absorption_of_a_small_sphere_in_water_um2_per_um3": {"400 to 700 nm": 19, "700 to 1350 nm": 6.5}, "mean_interband_ε2_from_800_to_2500_nm": 28}, "structure": {"cell": {"a": 4.517, "c": 22.212}, "sites": [["Mg", "6c", 0, 0, 0.125], ["Mg", "6c", 0, 0, 0.3741], ["Ir", "3a", 0, 0, 0], ["Ag", "6c", 0, 0, 0.2528]], "relaxed_in": "r²SCAN", "starting_structure": "a calculated one from the Alexandria database"}, "ground_state": {"method": "r²SCAN", "program": "dft", "energy_above_hull_meV_per_atom": 73, "magnetic_order": "none"}, "notes_on_the_results": {"notes": ["The free electrons' plasma energy is 5.34 eV (5.7 across c and 4.6 along c). The plasmon is given for light polarised across c, where the crystal conducts best. With the transitions between bands, the lowest plasmon lies at 10.77 eV, where that polarisation's ε₁ rises through zero and ε₂, with the free electrons' part, is 1.2.", "Up to 8 eV, the mean ε₂ of the transitions between bands has a local peak of 23 at 2.0 eV. For light polarised across c, the ε₂ of the transitions between bands is already over 1 at 0.3 eV, the lowest energy that is looked at, so no onset is given. A clear window, in which it stays under 1 just above the plasmon, is looked for only where the plasmon lies under 5 eV.", "At 633 nm, by axis, ε is −6.9 + 22i across c and 3.2 + 25i along c. Depending on the polarisation, it reflects 62% across c and 55% along c, a contrast of 7 points.", "Between 0.5 and 5 eV, a small sphere of it in water absorbs with its most prominent peak at 4.55 eV, where its cross-section for each volume is 125 μm² per μm³ and ε is −2.5 + 3.4i. The sphere's plasmon needs ε₁ near −3.5 and a small ε₂.", "From 1.66 eV to 2.01 eV, ε₁ is negative for one polarisation and positive for another. But to count as hyperbolic it has to be larger in size than ε₂ in both, and no such range is 0.05 eV wide. Within that stretch it comes nearest at 1.80 eV, where ε is −6.8 + 22i across c and 4.8 + 16i along c."]}, "run_times": {"this_property": ["r²SCAN single point with independent-particle optics (7 atoms, 500 k-points, 93 bands, k·p interpolation between the k-points): 46 s on 4 vCPUs (AMD EPYC)."]}}